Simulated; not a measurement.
{"formula": "FeI3Cl4", "space_group": "Imm2", "property": "orbital make-up of the electronic states", "method": {"name": "r²SCAN+U+rVV10 (U = 2.5 eV on Fe), with Löwdin's projections of the states", "program": "our DFT code", "known_error": "In our tests on eleven compounds of Cr to Ni, VASP's U, which acts on other orbitals than our DFT code's, gave the d states 1 to 9 points more of the valence edge, in one made the lowest empty state another band's, and moved the d states' centre up by up to 0.4 eV and the anion's p down by up to 0.6 in the five where those were compared, while another choice of orbitals often changes a share by 10 to 60% of itself."}, "notes": ["Our DFT code projects the states on free atoms' orbitals, made orthogonal by Löwdin's method, and our own script averages over energy, so counts and shares are approximate.", "A shell's centre is the mean energy of the middle 80% of its filled states, over all its element's atoms, and its marks are the means around their 10% and 90% points. Its count includes its share of the bonds, so a formally empty shell has one too.", "Energies are from the valence-band top, and states are counted down to −12 eV, or −17 for I 5p and Cl 3p. A shell may have gaps between its marks, so its centre is a mean and needn't be a level. Weight in a distant band can pull a mark far out, and the centre too.", "The U lowers the filled states of the shell that it acts on and raises the empty ones, so these figures depend on its size.", "The shares of the highest filled and the lowest empty state are means over any states that are degenerate with them. Those within 0.3 eV can differ, since a flatter band nearby can outweigh that state.", "The rest of the states lies in shells that aren't named, such as most elements' outer s, or in no orbital, as between the atoms. Most metals' empty p shells aren't projected on, so their neighbours' counts and shares take in part of that weight.", "These states are calculated without spin–orbit coupling, which would split I 5p.", "The remaining notes are on the crystal's structure and ground state.", "In our tests on five chlorides and bromides, the gap in r²SCAN with a U was up to 1.5 eV too narrow.", "r²SCAN+U+rVV10 can choose the wrong magnetic order, or give one to a crystal that really has none."], "structure": {"cell": {"a": 8.727, "b": 10.801, "c": 6.164}, "sites": [["Fe", "2a", 0, 0, 0], ["I", "2b", 0, 0.5, 0.1055], ["I", "4d", 0, 0.31, 0.3979], ["Cl", "4c", 0.2024, 0, 0.2063], ["Cl", "4d", 0, 0.1715, 0.7957]], "relaxed_in": "r²SCAN+U+rVV10 (U = 2.5 eV on Fe)", "starting_structure": "a calculated one from the Alexandria database"}, "values": {"filled_shells": {"Fe 3d": {"electrons_per_atom": 5.8, "centre_eV": -5.92, "lower_mark_eV": -6.7, "upper_mark_eV": -2.1}, "I 5p": {"electrons_per_atom": 4.8, "centre_eV": -2.09, "lower_mark_eV": -5.1, "upper_mark_eV": -0.3}, "Cl 3p": {"electrons_per_atom": 5.5, "centre_eV": -2.21, "lower_mark_eV": -4.1, "upper_mark_eV": -1.1}}, "shares_within_0.3_eV_of_the_valence_band_top_percent": {"I 5p": 84, "Cl 3p": 13, "Fe 3d": 2, "the rest": 1}, "shares_within_0.3_eV_of_the_conduction_band_bottom_percent": {"I 5p": 57, "Fe 3d": 33, "Cl 3p": 3, "the rest": 6}, "shares_of_the_highest_filled_state_percent": {"I 5p": 77, "Cl 3p": 22, "Fe 3d": 1}, "shares_of_the_lowest_empty_state_percent": {"I 5p": 58, "Fe 3d": 32, "Cl 3p": 1, "the rest": 8}}, "ground_state": {"method": "r²SCAN+U+rVV10", "program": "our DFT code", "energy_above_hull_meV_per_atom": 113, "magnetic_order": "antiferromagnetic"}, "run_times": {"this_property": ["Our DFT code, r²SCAN+U+rVV10 single point with density of states (16 atoms, 36 k-points, 315-point k-mesh for the density of states, spin-polarised): 2.0 min on 16 vCPUs (Intel Xeon)."]}}